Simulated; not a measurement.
{"formula": "KAgPaSe4", "space_group": "P2_1/m", "property": "Bader charges", "method": {"name": "r²SCAN+rVV10, with Bader's analysis of the density", "program": "our DFT code", "known_error": "In our tests on over 100 crystals, our DFT code's and VASP's mean charges of an element differed by 0.01 e in the median, and by about 0.3 e at most, in perchlorates, where our DFT code's match a calculation with all the electrons."}, "notes": ["Sites are numbered by element in the order of the structure's list, and are given only where an element's atoms differ by 0.05 e or more.", "A Bader charge is not an oxidation state: in a salt it's usually smaller, and in an alloy it also counts how the atoms share the space.", "Our own script averages the atoms' charges, and gives any maximum of the density on a bond between two like atoms of a non-metal or metalloid to those atoms.", "Electrons between the atoms, as in an electride, count as an atom's unless the density has a maximum there.", "The values leave out spin–orbit coupling.", "The remaining notes are on the crystal's structure and ground state.", "Few compounds of Pa have been made, so a missing competing phase is likelier than usual."], "values": {"mean_charges_e": {"K": 0.82, "Ag": 0.19, "Pa": 2.13, "Se": -0.79}, "charges_of_unlike_sites_e": {"Se1": -0.93, "Se2": -0.86, "Se3": -0.68}, "mean_basin_volumes_Å3": {"K": 21.6, "Ag": 21.3, "Pa": 19.9, "Se": 30.1}}, "structure": {"cell": {"a": 7.266, "b": 5.778, "c": 9.468, "beta": 112.96}, "sites": [["K", "2e", 0.1983, 0.25, 0.4506], ["Ag", "2e", 0.0476, 0.25, 0.7888], ["Pa", "2e", 0.7127, 0.25, 0.9389], ["Se", "2e", 0.1438, 0.25, 0.0876], ["Se", "2e", 0.6788, 0.25, 0.6421], ["Se", "4f", 0.3429, 0.5158, 0.7994]], "relaxed_in": "r²SCAN+rVV10", "starting_structure": "a calculated one from the Alexandria database"}, "ground_state": {"method": "r²SCAN+rVV10", "program": "our DFT code", "energy_above_hull_meV_per_atom": 38, "magnetic_order": "none"}, "run_times": {"this_property": ["Our DFT code, r²SCAN+rVV10 single point with Bader charges (14 atoms, 270 k-points): 25 s on 16 vCPUs (AMD EPYC)."]}}